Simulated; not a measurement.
{"material": "amorphous As₃₆Ga₆Te₅₈", "nominal_atomic_percent": {"As": 36.0, "Ga": 6.0, "Te": 58.0}, "how_its_cells_were_made": "A learned potential (a NEP) cooled 6 melts of about 100 atoms (starting temperature 1200 K) at 0.7 K/ps, under 0.3 GPa, and another, PET-MAD, annealed them. VASP, in r²SCAN+rVV10 without spin, then relaxed each glass's atoms and volume at 0 K. The melts were cooled under a load, which was chosen to bring six trial glasses near their measured densities. So fast a quench leaves more disorder than a real glass has, and the composition may really crystallise or unmix.", "cell": "Number 4 of 6. One cell's values scatter about the glass's.", "atoms_in_the_cell": {"As": 36, "Ga": 6, "Te": 58}, "structure": {"method": "A learned potential's quench, last relaxed in r²SCAN+rVV10 by our DFT code.", "cubic_cell_side_angstrom": 14.807, "positions_angstrom": {"As": [[5.76, 9.33, 5.29], [12.27, 4.67, 12.62], [7.97, 12.9, 13.4], [2.93, 5.6, 5.46], [5.37, 1.27, 9.22], [3.62, 13.28, 3.47], [9.85, 11.55, 12.36], [12.24, 4.04, 6.68], [5.23, 10.65, 13.22], [2.74, 3.54, 11.64], [6.68, 7.58, 8.25], [2.2, 6.65, 14.63], [13.72, 9.15, 14.32], [1.57, 14.66, 13.8], [10.11, 3.6, 11.91], [5.19, 12.56, 5.23], [11.12, 11.52, 4.05], [1.56, 8.84, 3.13], [13.59, 4.42, 10.52], [3.56, 6.13, 7.78], [7.27, 10.84, 14.65], [6.64, 11.14, 3.74], [12.92, 11.44, 8.81], [6.43, 10.05, 7.86], [8.98, 9.48, 13.41], [13.57, 14.77, 7.0], [7.26, 8.92, 11.71], [11.68, 13.16, 7.51], [3.66, 10.62, 5.56], [0.8, 5.91, 10.7], [6.03, 12.6, 11.82], [12.58, 7.86, 7.62], [0.1, 6.82, 2.96], [9.89, 3.39, 6.08], [0.86, 12.28, 13.5], [8.67, 0.36, 8.51]], "Ga": [[8.53, 14.71, 4.23], [6.59, 5.59, 5.35], [10.99, 14.16, 1.24], [2.36, 0.26, 8.28], [13.11, 10.03, 4.85], [6.69, 4.77, 13.82]], "Te": [[12.49, 13.6, 3.31], [13.65, 2.59, 3.61], [0.14, 13.99, 9.08], [14.63, 10.81, 2.89], [13.4, 13.37, 12.56], [4.91, 0.64, 2.8], [4.6, 13.67, 8.46], [1.7, 4.45, 8.63], [6.4, 1.11, 5.13], [4.32, 12.04, 0.47], [0.2, 2.68, 12.01], [12.29, 1.37, 14.79], [11.67, 12.08, 14.38], [10.07, 10.24, 1.97], [8.55, 7.3, 10.1], [7.56, 3.95, 3.47], [11.96, 7.72, 5.03], [2.47, 9.1, 0.65], [0.63, 8.23, 9.49], [10.22, 1.17, 12.91], [11.7, 3.44, 1.85], [7.56, 11.31, 10.07], [3.28, 1.09, 10.77], [13.15, 2.18, 8.37], [3.81, 10.13, 8.13], [10.94, 9.65, 8.61], [2.4, 9.01, 11.56], [10.61, 0.97, 5.44], [10.83, 6.94, 12.69], [5.55, 4.4, 7.46], [2.15, 5.38, 2.12], [8.36, 7.33, 6.2], [9.3, 4.61, 14.22], [4.19, 14.68, 14.37], [11.89, 8.28, 1.29], [4.64, 6.63, 11.08], [0.73, 14.42, 1.43], [8.47, 14.47, 1.64], [5.49, 3.73, 1.13], [2.22, 11.78, 11.32], [6.02, 4.19, 11.35], [11.35, 5.71, 8.52], [7.4, 0.67, 10.83], [8.81, 2.99, 8.42], [10.77, 14.18, 9.71], [1.63, 14.02, 5.07], [4.71, 7.07, 4.04], [8.7, 12.07, 5.27], [14.51, 10.9, 6.82], [8.98, 6.18, 2.46], [5.85, 7.29, 13.83], [14.41, 6.61, 14.15], [7.11, 7.98, 1.61], [12.47, 9.15, 12.0], [2.29, 1.68, 6.11], [0.96, 2.47, 1.78], [0.56, 6.66, 5.55], [3.24, 2.9, 14.22]]}}, "density": {"method": "The volume that VASP's r²SCAN+rVV10 gave after the learned potential's quench.", "known_error": "It was about 4% under the measured density in 32 chalcogenide glasses and films.", "g_per_cm3": 5.38}, "thermal_conductivity": {"method": "Calculated by the harmonic theory of Allen and Feldman, in r²SCAN+rVV10 without spin, by our plane-wave PAW DFT code. That relaxed the cell's atoms again at its volume, to 0.003 eV/Å, and found its force constants by perturbation theory, at 420 eV and Γ. They were interpolated to 4×4×4 wavevectors. The long-ranged forces of the Born charges are left out in this cell, where the filled and empty levels at that k-point, which may be a defect's, lie within 0.5 eV, and the levels there are smeared by 0.05 eV. A mode's diffusivity sums its couplings to the others by the heat flux, and we gave that sum's delta function a Gaussian's standard deviation of 0.3 meV, which is four spacings of the lower half of the modes. The modes have Bose–Einstein statistics, and the structure is frozen at every temperature. Anharmonicity, the long free paths of sound waves, any electrons' heat and a film's interfaces are left out.", "known_error": "It usually reads low, and it failed its check on changes. For about 35 chalcogenide glasses and films at room temperature, it gave a median of about 0.75 of the measured value, and 0.6 to 1.15 for eight in ten. Most bulk selenides read about 0.7, as did Ge₂Sb₂Te₅, the best-measured film, while one laboratory's films and two Te-rich glasses mostly read high. It followed the changes among bulk Ge–Ga–Se glasses, but among like tellurides it did worse than assuming none. Other temperatures are unchecked, and many such glasses soften or crystallise below 600 K.", "at_300_k_w_per_m_k": 0.136, "along_x_y_and_z_at_300_k_w_per_m_k": [0.133, 0.146, 0.13], "by_temperature_w_per_m_k": {"100 K": 0.128, "150 K": 0.133, "200 K": 0.135, "250 K": 0.136, "300 K": 0.136, "400 K": 0.137, "500 K": 0.137, "600 K": 0.137}}, "run_times": ["r²SCAN+rVV10 relaxation, perturbation theory and Allen–Feldman sums in our DFT code (100 atoms): 4,140 s on 16 vCPUs (AMD EPYC)."]}